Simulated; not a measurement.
{"formula": "C7H15N3O6", "space_group": "P1", "property": "Bader charges", "method": {"name": "r²SCAN+rVV10, with Bader's analysis of the density", "program": "our DFT code", "known_error": "In our tests on over 100 crystals, our DFT code's and VASP's mean charges of an element differed by 0.01 e in the median, and by about 0.3 e at most, in perchlorates, where our DFT code's match a calculation with all the electrons."}, "notes": ["Sites are numbered by element in the order of the structure's list, and are given only where an element's atoms differ by 0.05 e or more.", "A Bader charge is not an oxidation state: in a salt it's usually smaller, and in an alloy it also counts how the atoms share the space.", "Our own script averages the atoms' charges, and gives any maximum of the density on a bond between two like atoms of a non-metal or metalloid to those atoms.", "The remaining notes are on the crystal's structure and ground state.", "In a crystal of molecules, the gap in r²SCAN+rVV10 was typically 35 to 45% narrower than by G₀W₀ in our tests."], "structure": {"cell": {"a": 4.691, "b": 7.338, "c": 8.365, "alpha": 114.17, "beta": 90.57, "gamma": 105.3}, "sites": [["C", "1a", 0, 0, 0], ["C", "1a", 0.0414, 0.7876, 0.8958], ["C", "1a", 0.1195, 0.1579, 0.9216], ["C", "1a", 0.287, 0.6884, 0.3113], ["C", "1a", 0.3389, 0.4883, 0.1766], ["C", "1a", 0.5007, 0.8755, 0.2957], ["C", "1a", 0.9243, 0.0839, 0.7477], ["H", "1a", 0.0556, 0.6856, 0.2917], ["H", "1a", 0.1272, 0.064, 0.1311], ["H", "1a", 0.2032, 0.2045, 0.4383], ["H", "1a", 0.2355, 0.8017, 0.5763], ["H", "1a", 0.2561, 0.555, 0.4912], ["H", "1a", 0.3486, 0.1633, 0.8963], ["H", "1a", 0.4456, 0.8674, 0.1656], ["H", "1a", 0.5713, 0.7587, 0.5367], ["H", "1a", 0.5704, 0.0964, 0.5451], ["H", "1a", 0.5932, 0.6446, 0.861], ["H", "1a", 0.7282, 0.8645, 0.3061], ["H", "1a", 0.7663, 0.9887, 0.0158], ["H", "1a", 0.8191, 0.4765, 0.7945], ["H", "1a", 0.8826, 0.2352, 0.4337], ["H", "1a", 0.911, 0.3898, 0.0609], ["O", "1a", 0.0935, 0.3007, 0.4387], ["O", "1a", 0.2942, 0.7708, 0.8655], ["O", "1a", 0.4837, 0.0703, 0.4245], ["O", "1a", 0.5799, 0.454, 0.1904], ["O", "1a", 0.7441, 0.181, 0.7395], ["O", "1a", 0.9434, 0.9184, 0.6236], ["N", "1a", 0.1139, 0.3633, 0.0468], ["N", "1a", 0.3443, 0.7017, 0.4917], ["N", "1a", 0.7991, 0.6236, 0.8495]], "relaxed_in": "r²SCAN+rVV10", "starting_structure": "a measured one from the Crystallography Open Database"}, "values": {"mean_charges_e": {"C": 0.86, "H": 0.36, "O": -1.26, "N": -1.27}, "charges_of_unlike_sites_e": {"C1": -0.02, "C2": 1.55, "C3": 0.37, "C4": 0.3, "C5": 1.55, "C6": 0.52, "C7": 1.73, "H1": 0.09, "H2": 0.07, "H3": 0.63, "H4": 0.52, "H5": 0.54, "H6": 0.12, "H7": 0.07, "H8": 0.51, "H9": 0.64, "H10": 0.5, "H11": 0.04, "H12": 0.06, "H13": 0.49, "H14": 0.62, "H15": 0.5, "O1": -1.25, "O2": -1.28, "O3": -1.21, "O4": -1.25, "O5": -1.28, "O6": -1.29, "N1": -1.3, "N2": -1.18, "N3": -1.34}, "mean_basin_volumes_Å3": {"C": 6.2, "H": 3.6, "O": 17.1, "N": 14.7}}, "ground_state": {"method": "r²SCAN+rVV10", "program": "our DFT code", "energy_above_hull_meV_per_atom": 120, "magnetic_order": "none"}, "notes_on_the_results": {"notes": ["The basins leave out 3% of the cell, where the density is under 0.001 electrons per bohr³."]}, "run_times": {"this_property": ["Our DFT code, r²SCAN+rVV10 single point with Bader charges (31 atoms, 160 k-points): 23 s on 16 vCPUs (AMD EPYC)."]}}